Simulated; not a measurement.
{"formula": "LaC6N9", "space_group": "Cmcm", "property": "phonon spectrum", "method": {"name": "harmonic phonons by finite displacements in r²SCAN", "program": "The DFT code for the forces and phonopy 4.13 for the interpolation, with our own scripts for the force constants and sums", "known_error": "In our tests of r²SCAN on insulators without moments, the highest optical frequency at Γ, without any longitudinal shift, was typically 1.3% from the measured one (91 crystals) and the entropy at 298 K 1.2% (62), with nine in ten within about 6 and 4%, but one soft polar mode was 30% too low."}, "notes": ["The force constants are from frozen waves at 6 distinct wavevectors, on a superlattice that is at least 14 Å across.", "The LO–TO splitting is from Born charges and ε∞ found by perturbation theory with r²SCAN.", "The optical frequencies at Γ are without the shift of the longitudinal modes.", "The sums over the modes are given whether or not the crystal survives to each temperature, and leave out anharmonicity and thermal expansion.", "An instability between the calculated wavevectors could be missed, as could a weak one to a uniform strain.", "The Debye temperature is that of a Debye spectrum with the same mean frequency, and can lie far from the usual one, which rests on the sound waves.", "The dispersion's lines are in the reciprocal axes of the conventional cell, and run from Γ up to the wave that doubles the primitive cell. A point with * is interpolated, which is least sure for the lowest branches, and can make a real mode imaginary. At ζ = 0 the longitudinal modes have their shift for that direction. Only the lowest and the highest modes are listed, and … stands for the rest.", "Wavevectors q are in the reciprocal axes of the conventional cell. After ≡ comes the shortest equivalent one.", "The remaining notes are on the crystal's structure and ground state.", "The gap in r²SCAN is typically 20 to 30% too narrow, by our tests."], "values": {"has_imaginary_modes": false, "highest_frequency_cm-1": 2341, "optical_frequencies_at_gamma_cm-1": [48, 53, 76, 79, 82, 84, 85, 86, 94, 104, 105, 114, 117, 132, 135, 136, 136, 137, 143, 147, 152, 158, 164, 169, 174, 178, 183, 184, 189, 190, 198, 198, 202, 211, 216, 217, 221, 221, 223, 225, 229, 231, 242, 243, 254, 509, 511, 514, 516, 520, 521, 529, 530, 532, 532, 536, 541, 543, 543, 544, 545, 546, 546, 676, 683, 684, 685, 694, 694, 973, 976, 977, 977, 994, 994, 1385, 1385, 1387, 1389, 1392, 1394, 2228, 2228, 2232, 2236, 2240, 2252, 2297, 2298, 2300, 2304, 2306, 2317], "highest_longitudinal_frequency_at_gamma_cm-1": 2341, "frequencies_at_zone_boundary_cm-1": {"q = (0, 0, 1/2)": [26, 26, 40, 40, 60, 60, 79, 79, 84, 84, 94, 94, 101, 101, 117, 117, 133, 133, 138, 138, 139, 139, 149, 149, 162, 162, 177, 177, 182, 182, 190, 190, 199, 199, 205, 205, 211, 211, 220, 220, 225, 225, 227, 227, 243, 243, 245, 245, 510, 510, 515, 515, 520, 520, 531, 531, 532, 532, 540, 540, 544, 544, 544, 544, 546, 546, 683, 683, 684, 684, 694, 694, 975, 975, 977, 977, 994, 994, 1385, 1385, 1388, 1388, 1393, 1393, 2226, 2226, 2235, 2235, 2246, 2246, 2297, 2297, 2305, 2305, 2316, 2316], "q = (1, 0, 0) ≡ (0, 1, 0)": [32, 39, 43, 61, 65, 70, 71, 75, 82, 89, 90, 96, 106, 110, 111, 114, 131, 136, 138, 140, 143, 144, 155, 155, 165, 166, 173, 181, 187, 187, 189, 191, 197, 197, 206, 207, 209, 211, 214, 215, 215, 224, 226, 227, 228, 240, 247, 265, 509, 512, 515, 517, 519, 519, 531, 531, 533, 533, 536, 537, 538, 538, 546, 548, 552, 552, 677, 681, 682, 684, 697, 698, 972, 977, 977, 978, 990, 992, 1384, 1385, 1386, 1387, 1393, 1397, 2219, 2220, 2222, 2240, 2246, 2278, 2293, 2296, 2299, 2304, 2314, 2326], "q = (1/2, 1/2, 1/2)": [49, 49, 57, 57, 63, 63, 70, 70, 82, 82, 104, 104, 114, 114, 120, 120, 129, 129, 137, 137, 143, 143, 155, 155, 163, 163, 167, 167, 180, 180, 182, 182, 191, 191, 199, 199, 202, 202, 214, 214, 226, 226, 229, 229, 237, 237, 271, 271, 514, 514, 515, 515, 521, 521, 530, 530, 532, 532, 539, 539, 541, 541, 546, 546, 548, 548, 680, 680, 681, 681, 694, 694, 975, 975, 976, 976, 991, 991, 1386, 1386, 1390, 1390, 1393, 1393, 2228, 2228, 2240, 2240, 2276, 2276, 2299, 2299, 2305, 2305, 2321, 2321], "q = (1, 0, 1/2) ≡ (0, 1, 1/2)": [50, 50, 60, 60, 61, 61, 64, 64, 90, 90, 91, 91, 103, 103, 110, 110, 138, 138, 139, 139, 142, 142, 158, 158, 162, 162, 182, 182, 184, 184, 193, 193, 197, 197, 206, 206, 212, 212, 213, 213, 219, 219, 221, 221, 245, 245, 252, 252, 510, 510, 516, 516, 519, 519, 532, 532, 532, 532, 537, 537, 538, 538, 547, 547, 552, 552, 679, 679, 683, 683, 698, 698, 975, 975, 977, 977, 991, 991, 1385, 1385, 1386, 1386, 1395, 1395, 2220, 2220, 2226, 2226, 2266, 2266, 2295, 2295, 2300, 2300, 2322, 2322], "q = (1/2, 1/2, 0)": [52, 55, 55, 59, 63, 63, 67, 71, 78, 87, 99, 108, 114, 116, 117, 118, 122, 126, 131, 133, 150, 154, 156, 158, 162, 163, 166, 170, 175, 181, 181, 184, 188, 189, 200, 201, 201, 204, 210, 215, 228, 228, 229, 229, 233, 236, 271, 273, 513, 514, 516, 516, 520, 522, 530, 530, 531, 535, 536, 540, 541, 541, 545, 546, 547, 548, 680, 680, 681, 681, 694, 694, 973, 974, 976, 977, 991, 991, 1386, 1387, 1389, 1391, 1392, 1395, 2229, 2230, 2234, 2239, 2277, 2284, 2297, 2301, 2302, 2306, 2318, 2326]}, "dispersion_cm-1": {"(ζ, 0, 0)": {"ζ = 0": [0, 0, 0, 48, 53, 76, 79, 82, 84, 85, 86, 94, 104, 105, 114, 117, 132, "…", 2300, 2304, 2306, 2317, 2341], "ζ = 1/2*": [52, 56, 59, 60, 62, 64, 69, 74, 82, 85, 99, 105, 110, 112, 119, "…", 2302, 2302, 2304, 2314, 2335], "ζ = 1": [32, 39, 43, 61, 65, 70, 71, 75, 82, 89, 90, 96, 106, 110, 111, "…", 2296, 2299, 2304, 2315, 2326]}, "(0, ζ, 0)": {"ζ = 0": [0, 0, 0, 48, 53, 76, 79, 82, 84, 85, 86, 94, 105, 105, 114, 117, 132, "…", 2298, 2300, 2306, 2310, 2320], "ζ = 1/2*": [22, 35, 46, 52, 68, 70, 70, 72, 84, 86, 87, 92, 104, 105, 113, "…", 2297, 2302, 2302, 2313, 2323], "ζ = 1": [32, 39, 43, 61, 65, 70, 71, 75, 82, 89, 90, 96, 106, 110, 111, "…", 2296, 2299, 2304, 2315, 2326]}, "(0, 0, ζ)": {"ζ = 0": [0, 0, 0, 48, 53, 78, 79, 82, 84, 85, 86, 94, 104, 107, 114, 117, 132, "…", 2298, 2304, 2306, 2314, 2317], "ζ = 1/4*": [13, 22, 28, 44, 51, 78, 79, 82, 82, 84, 85, 95, 102, 105, 115, "…", 2298, 2304, 2306, 2315, 2317], "ζ = 1/2": [26, 26, 40, 40, 60, 60, 79, 79, 84, 84, 94, 94, 101, 101, 117, 117, 133, 133, 138, 138, 139, 139, 149, 149, 162, 162, 177, 177, 182, 182, "…", 2235, 2235, 2246, 2246, 2297, 2297, 2305, 2305, 2316, 2316]}}, "density_of_states": {"bin_width_cm-1": 200, "percent_of_modes": [36, 14, 19, 6, 6, 0, 6, 0, 0, 0, 0, 12]}, "mean_frequency_cm-1": 652, "mean_frequency_by_element_cm-1": {"La": 124, "C": 843, "N": 583}, "debye_temperature_of_the_mean_frequency_K": 1250, "widest_gap_cm-1": 821, "branch_groups": [{"branches": 48, "range_cm-1": [0, 283], "kinetic_energy_percent": {"N": 68, "C": 20, "La": 12}}, {"branches": 18, "range_cm-1": [509, 552], "kinetic_energy_percent": {"C": 74, "N": 26}}, {"branches": 4, "range_cm-1": [676, 685], "kinetic_energy_percent": {"C": 71, "N": 29}}, {"branches": 2, "range_cm-1": [693, 698], "kinetic_energy_percent": {"C": 71, "N": 28}}, {"branches": 4, "range_cm-1": [971, 978], "kinetic_energy_percent": {"N": 84, "C": 16}}, {"branches": 2, "range_cm-1": [990, 995], "kinetic_energy_percent": {"N": 85, "C": 15}}, {"branches": 6, "range_cm-1": [1381, 1398], "kinetic_energy_percent": {"N": 98}}, {"branches": 12, "range_cm-1": [2219, 2341], "kinetic_energy_percent": {"C": 66, "N": 34}}], "zero_point_energy_meV_per_atom": 121.2, "vibrational_free_energy_meV_per_atom": {"50 K": 121, "100 K": 119, "200 K": 108, "298 K": 91, "600 K": 9, "1000 K": -148}, "vibrational_entropy_J_per_K_mol_atoms": {"50 K": 2.1, "100 K": 6.4, "200 K": 13.9, "298 K": 19.6, "600 K": 32.0, "1000 K": 42.8}, "isochoric_heat_capacity_J_per_K_mol_atoms": {"50 K": 4.0, "100 K": 8.5, "200 K": 13.1, "298 K": 15.7, "600 K": 19.7, "1000 K": 22.1}, "isochoric_specific_heat_at_298_K_J_per_g_K": 0.745, "mean_on_site_force_constant_N_per_m": {"La": 174, "C": 941, "N": 623}, "rms_displacement_along_one_axis_at_298_K_Å": {"La": 0.105, "C": 0.139, "N": 0.162}, "rms_displacement_along_one_axis_at_0_K_Å": {"La": 0.038, "C": 0.068, "N": 0.078}, "rms_displacement_by_axis_at_298_K_Å": {"La": {"a": 0.081, "b": 0.113, "c": 0.119}, "C": {"a": 0.126, "b": 0.143, "c": 0.147}, "N": {"a": 0.136, "b": 0.171, "c": 0.174}}}, "structure": {"cell": {"a": 7.965, "b": 11.714, "c": 10.372}, "sites": [["La", "4c", 0, 0.2131, 0.25], ["C", "8g", 0.1408, 0.9137, 0.25], ["C", "16h", 0.1418, 0.3556, 0.5497], ["N", "4c", 0, 0.9696, 0.25], ["N", "8f", 0, 0.3412, 0.0098], ["N", "8g", 0.2284, 0.3692, 0.25], ["N", "16h", 0.225, 0.1349, 0.0949]], "relaxed_in": "r²SCAN", "starting_structure": "a calculated one from the Materials Project"}, "ground_state": {"method": "r²SCAN", "program": "dft", "energy_above_hull_meV_per_atom": 279, "magnetic_order": "none"}, "notes_on_the_results": {"notes": ["The zone's boundary is listed only where a wave doubles the cell. The softest mode there has 45% of its kinetic energy on La, 36% on N and 19% on C, and moves the atoms mostly along b."]}, "run_times": {"this_property": ["r²SCAN single point (32 atoms, 32 k-points): 18 s on 4 vCPUs (AMD EPYC).", "r²SCAN single point, 121 runs: from 11 s (32 atoms, 32 k-points) to 41 s (64 atoms, 16 k-points) on 16 vCPUs (AMD EPYC), summing to 47 min.", "r²SCAN DFPT permittivity and Born charges with their ground state (32 atoms, 24 k-points, further k-points of its own for the field's response): 17 s on 16 vCPUs (AMD EPYC).", "phonopy, phonon spectrum and thermal properties from given force constants (32 atoms): 5 s on 4 vCPUs (AMD EPYC).", "phonopy, phonon density of states from given force constants (32 atoms): 3 s on 4 vCPUs (AMD EPYC).", "phonopy, phonon dispersion from given force constants (32 atoms): 2 s on 4 vCPUs (AMD EPYC).", "Together these used 13 vCPU-hours."]}}